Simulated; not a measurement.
{"formula": "V4MnSi3", "space_group": "I4/mcm", "property": "relaxed structure and formation energy", "method": {"name": "r²SCAN", "program": "dft", "known_error": "On magnetic metals in our tests, it missed measured formation enthalpies by 0.08 eV per atom and volumes by 2% on average. Its competing phases and elements may have used any of our builds. Put on one zero, their energies agreed within 0.13 meV per atom in nine of ten, but about one magnetic run in fifty ended in another state."}, "notes": ["A learned potential took the relaxation's first steps, and DFT finished it. No distortion of lower symmetry was looked for, except any that an order of spins or orbitals brings, so the crystal may be unstable against one.", "The hull is built from a list of measured and predicted phases of these elements, in the same method. Most of those were relaxed by a learned potential and then loosely by DFT, which in a few left the potential's cell as it was.", "In our tests the cohesive energies of 22 transition metals missed by 0.4 eV per atom on average, and a compound carries its elements' errors in proportion.", "The states at the Fermi level are averaged over about 0.1 eV.", "A label such as Si1 counts that element's sites, in the structure's order.", "The formation energy is relative to bcc V, antiferromagnetic δ-Mn (lower in r²SCAN than its usual form) and diamond Si.", "Our list of phases has no other structure of this formula, so none was compared.", "r²SCAN can give a metal moments that are too large, or that the real one lacks, and can choose the wrong order."], "caution": "Some of these results are doubtful; see the notes after them.", "values": {"formation_energy_eV_per_atom": -0.567, "energy_above_hull_meV_per_atom": 6, "cohesive_energy_eV_per_atom": 5.06, "band_gap_eV": 0.0, "states_at_fermi_level_per_eV_per_atom": 0.56, "unenhanced_sommerfeld_coefficient_mJ_per_K2_per_mol_of_atoms": 1.32, "density_g_per_cm3": 5.62, "volume_Å3_per_atom": 12.67, "magnetic_order": "antiferromagnetic", "kind_of_order_is_decided_in_this_method": true, "net_moment_μB_per_formula_unit": 0.0, "dimensions_of_bonding": 3, "is_polar": false, "nearest_neighbours_Å": {"Mn–Mn": 2.35, "Si–Si": 2.35, "Mn–Si": 2.43, "V–Si": 2.47}, "neighbours": {"V": "6 Si at 2.47 to 2.69 Å, 7 V at 2.60 to 3.11 Å and 2 Mn at 2.92 Å", "Mn": "2 Mn at 2.35 Å, 4 Si at 2.43 Å and 8 V at 2.92 Å", "Si1": "2 Si at 2.35 Å and 8 V at 2.49 Å", "Si2": "2 Mn at 2.43 Å and 8 V (2 at 2.47, 2 at 2.48 and 4 at 2.69 Å)"}, "lowest_mixture_of_other_formulas": [{"formula": "V5Si3", "space_group": "I4/mcm", "share_of_atoms": 0.8, "formation_energy_eV_per_atom": -0.622, "structure_is_from": "the Materials Project"}, {"formula": "Mn5Si3", "space_group": "P6_3/mcm", "share_of_atoms": 0.2, "formation_energy_eV_per_atom": -0.378, "structure_is_from": "the Materials Project"}], "energy_above_that_mixture_meV_per_atom": 6}, "structure": {"cell": {"a": 9.29, "c": 4.699}, "sites": [["V", "16k", 0.0785, 0.2233, 0], ["Mn", "4b", 0, 0.5, 0.25], ["Si", "4a", 0, 0, 0.25], ["Si", "8h", 0.1619, 0.6619, 0]], "relaxed_in": "r²SCAN", "before_relaxation": {"source": "a guess, made by putting other elements into a known structure and scaling its cell", "space_group": "I4/mcm", "cell": {"a": 9.297, "c": 4.717}, "sites": [["V", "16k", 0.0812, 0.222, 0], ["Mn", "4b", 0, 0.5, 0.25], ["Si", "4a", 0, 0, 0.25], ["Si", "8h", 0.1576, 0.6576, 0]]}}, "notes_on_the_results": {"notes": ["A non-collinear magnetic order, of which none was calculated, is likely to be lower.", "In its magnetic order, a distortion shifts atoms by up to 0.03 Å, which is averaged out in the structure that is given."]}, "run_times": {"relaxation_and_ground_state": ["The learned potential PET-OMat, first guess at the structure, which DFT may not use (16 atoms): 10 s on 4 vCPUs (AMD EPYC).", "r²SCAN single point, 7 runs (16 atoms): from 12 s (160 k-points, light settings) to 32 s (160 k-points, spin-polarised, light settings) on 4 vCPUs (AMD EPYC), summing to 2.7 min.", "r²SCAN single point, 17 runs (spin-polarised): from 10 s (16 atoms, 160 k-points, light settings) to 78 s (32 atoms, 324 k-points) on 16 vCPUs (AMD EPYC), summing to 6.8 min.", "r²SCAN relaxation, 4 runs (spin-polarised): from 15 s (16 atoms, 180 k-points, 5 steps) to 76 s (32 atoms, 324 k-points, 4 steps) on 16 vCPUs (AMD EPYC), summing to 3.1 min.", "r²SCAN single point with band energies (32 atoms, 324 k-points, bands at 292 k-points, spin-polarised): 3.1 min on 16 vCPUs (AMD EPYC).", "Together these used 3.7 vCPU-hours."]}}